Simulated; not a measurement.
{"formula": "CrRhPt2", "space_group": "I-4m2", "property": "magnetic ground state among collinear orders", "method": {"name": "r²SCAN", "program": "dft", "known_error": "On metals of V to Ni other than oxides and halides in our tests, it told rightly whether a magnet has a net moment or is an antiferromagnet in 82 of 96, made strong magnets' net moments 14% too large on average, and gave moments to 13 of 22 that have no magnetic order. Its competing phases and elements may have used any of our builds. Put on one zero, their energies agreed within 0.13 meV per atom in nine of ten, but about one magnetic run in fifty ended in another state."}, "notes": ["The moments are spins alone, and a site's is that within a sphere whose radius is about 0.4 of its atom's shortest bond.", "A label such as Pt1 counts that element's sites, in the structure's order.", "The values with spin–orbit coupling rest on a further run, with no atom moved and the spins started along c. All the others leave it out.", "r²SCAN puts the magnetic metals Cr, Fe and Co too low in energy beside many of their compounds, so one that has been made can seem unstable, most of all where that element is among its competing phases.", "Plain r²SCAN's moments in the antiferromagnetic metals that we tested were about right where the measured ones are large, but 1 to 2 μB too high where those are about 2 μB or less. Plain r²SCAN also gives moments, small or large, to many metals that have no magnetic order."], "caution": "Some of these results are doubtful; see the notes after them.", "values": {"magnetic_order": "antiferromagnetic", "kind_of_order_is_decided_in_this_method": true, "net_moment_μB_per_formula_unit": 0.0, "site_moments_μB": {"Cr": [2.92, -2.92], "Pt1": [0.15, -0.15]}, "with_spin_orbit": {"sizes_of_spin_moments_μB": {"Cr": 2.94, "Pt": {"from": 0.0, "to": 0.13}}}, "without_it_on_the_same_k_points": {"sizes_of_spin_moments_μB": {"Cr": 2.94, "Pt": {"from": 0.0, "to": 0.16}}}, "list_of_orders": [{"order": "the ground state's order (spins opposed in none of the Cr–Cr pairs at 3.86 Å and all at 4.74 Å)", "energy_meV_per_magnetic_atom": -133}, {"order": "spins opposed in all of the Cr–Cr pairs at 3.86 Å and half at 4.74 Å", "energy_meV_per_magnetic_atom": -71}, {"order": "parallel spins on Cr with Rh opposed", "energy_meV_per_magnetic_atom": 0}, {"order": "spins opposed in half of the Cr–Cr pairs at 3.86 Å and half at 4.74 Å", "energy_meV_per_magnetic_atom": 38}]}, "structure": {"cell": {"a": 3.844, "c": 7.798}, "sites": [["Cr", "2a", 0, 0, 0], ["Rh", "2c", 0, 0.5, 0.25], ["Pt", "2b", 0, 0, 0.5], ["Pt", "2d", 0, 0.5, 0.75]], "relaxed_in": "r²SCAN", "starting_structure": "a calculated one from the Alexandria database"}, "ground_state": {"method": "r²SCAN", "program": "dft", "energy_above_hull_meV_per_atom": 53}, "notes_on_the_results": {"notes": ["By their coarse meshes of k-points, the list's energies can be several meV off.", "Another structure of this formula, one from OQMD in space group P4/mmm, lies 31 meV per atom below the crystal.", "Spins are parallel out to 3.84 Å, and opposed in all of the Cr–Cr pairs at 4.75 Å and in none at 5.44 Å. The spins form alternating (001) layers, 3.9 Å apart.", "This is the lowest state found from six collinear starts. The list's distances and energies, per Cr, are from rougher runs with fewer k-points, on the structure relaxed from parallel spins. With the two compared states relaxed and with the full k-points, this state lies 131 meV per Cr below the state whose large Cr spins are parallel. The list leaves out the state without moments, which lies at +798."]}}